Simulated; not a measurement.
{"formula": "Si", "crystal": "Si", "space_group": "Fd-3m", "property": "how much a point defect lowers the lattice thermal conductivity", "of": {"defect": "Ni on Si's site", "site": "8a (0.125, 0.125, 0.125)", "charge": -1, "unpaired_electrons": 1, "guest's_distance_from_that_site_in_r²SCAN_Å": 0.13, "masses_amu": {"Ni": 58.7, "Si": 28.1}, "1e20_per_cm3_as_percent_of_the_atoms": 0.2}, "series": ["Defects on Si's site in Si, at a charge of −1, as scatterers of heat", "Ni on Si's site in Si, at each charge, as a scatterer of heat", "Ni on Si's site in different crystals, at a charge of −1, as a scatterer of heat"], "method": {"programs": "VASP 6.6.1 for the forces, phono3py 4.13 for three-phonon scattering and the Boltzmann equation, FourPhonon 1.3 for four-phonon scattering, and our own scripts for the sum over the three lowest branches, isotope scattering (by Tamura's formula), relaxations, force constants and T-matrix", "steps": ["The defect's spin and starting structure were taken from a separate search of ours in VASP, among several structures. By that search's energies in r²SCAN, set against HSE06's band edges, this is its stable charge for Fermi levels from 0.73 to 1.14 eV above the valence-band top, in a gap of 1.14 eV.", "It was relaxed in r²SCAN in supercells of 64 and 216 sites, and from r²SCAN's structure in HSE06 and in PBEsol in 64, each at that method's own lattice constants, in a uniform background charge, with its spin held. Since one k-point can distort a defect in the small supercell, r²SCAN relaxed it there with 4 symmetric ones, and the force that one alone then leaves was taken out of the other two methods' relaxations. Its distances and stretching constants are given for the large supercell in r²SCAN, and for the small one in the other two. ", "In each of those, force constants were calculated for the guest and its first neighbours, and for any far-moved or spin-bearing atoms and their neighbours, by moves of ±0.02 Å, with symmetry used for equivalent atoms. In r²SCAN's small supercell that was done for the nearest 17 atoms, out to about the second neighbours, and every method takes the outer ones' part from there. HSE06 and PBEsol take the change from the small supercell to the large one from r²SCAN. Further out, to about 11 Å, the change in the force constants comes from the defect's strain and the pure crystal's third-order constants.", "Each phonon's rate of scattering is the T-matrix's, which holds to all orders for one defect in an endless crystal (after Mingo and others, 2010). It's averaged over the defect's orientations, multiplied by the concentration, and added to the phonon's other rates. A rate that is given for a frequency is a weighted mean over the phonons within about 12% of it, each scaled to it as the fourth power (or within about 20% and as the square, for the pure crystal's). So near a sharp resonance it can be far from the rate at that very frequency. Mass and bonds interfere, so their separate parts don't add up to the whole. A resonance here is a frequency at which one scattering channel's phase shift rises through an odd multiple of π/2, where that channel scatters as strongly as it can. It may be sharp or very broad, and is counted only if the shift goes on by at least 0.1π before it falls back. The shifts are found with the crystal's spectrum smoothed over about 0.2% of its highest frequency, so a resonance that needs a sharper feature of that spectrum, such as a flat band's edge, isn't counted. In 200 tests on coarser grids of frequencies and wavevectors, 96% gave the same result within 3%. In the others the lowest resonance moved by up to 60%, or was found on only one grid.", "The pure crystal was relaxed in each method, at 0 K and with no thermal expansion. HSE06's was relaxed in r²SCAN with the hybrid's change in the forces and stress added, as found in a supercell of 64 atoms.", "Its harmonic force constants come from moving each atom by ±0.02 Å, in r²SCAN in a supercell of 216 atoms. HSE06's and PBEsol's are those, plus the method's own difference from r²SCAN in 64 atoms. Each supercell has one k-point, away from Γ, and a cutoff of 420 eV.", "Its third- and fourth-order constants were fitted to the forces in small, randomly shaken supercells, in r²SCAN and in PBEsol. HSE06 has no fit of its own. It takes r²SCAN's, with the third order multiplied by 1.02, the ratio of the two methods' cubic forces in one shaken supercell.", "The conductivity is the lattice's alone, with three-phonon, four-phonon and natural isotope scattering, and is a mean over directions unless one is named. Relaxation times were summed over a mesh of 29,791 wavevectors, except in the three lowest branches, which our own script summed over 6,000 distinct ones that crowd towards Γ. There the three- and four-phonon rates are interpolated, with the three-phonon ones near Γ calculated on meshes two and four times as fine. For longer waves than were calculated, both are taken to fall as the square of the frequency. What the full solution of the Boltzmann equation adds to the relaxation times' result was taken from a mesh of 9,261 wavevectors, and the tunnelling between branches was added."], "known_error": "This method missed our pass mark against measurements at 300 K. For 11 impurities that give few free carriers, r²SCAN's added thermal resistivity is typically off by a factor of 1.6, either way, where the mark was 1.5. The worst three are off by 2.5 to 3, and the conductivity itself typically by 22%. Of 21 pairs of their samples that differ clearly, 15 are in the right order. A twelfth impurity gave no result. It's much worse for dopants that give free carriers. For five in Si, 3C-SiC and GaN, the measured added resistivity is typically four times r²SCAN's, and can be far more, probably because the carriers' own scattering is left out. So these values aren't those of a crystal with that many free carriers. The change in the force constants is cut off beyond the nearest atoms, in every method alike. Against r²SCAN's own forces for a frozen sound wave, on ten dopants, that put the bonds' part of the scattering off by about 10% in the middle of the acoustic band, and by a typical factor of 1.5 (2.7 at worst) at the lowest frequencies tested, either way. Against published calculations of 12 defects, r²SCAN's added resistivity is within 40% for nine. For three shallow dopants it's about two to four times smaller than theirs, which we haven't explained."}, "results": {"r²SCAN": {"mean_conductivity_at_300_K_without_free_carriers_W_per_m_K": {"pure": 159, "1e17 per cm³": 157, "1e18 per cm³": 143, "1e19 per cm³": 102, "1e20 per cm³": 41.2, "1e21 per cm³": 10.1}, "defects_per_cm3_that_lower_it_by": {"a tenth": 1e+18, "half": 2.3e+19}, "with_1e20_defects_per_cm3": {"fall_at_300_K_percent": 74, "added_thermal_resistivity_at_300_K_m_K_per_kW": 18, "conductivity_at_300_K_with_part_of_the_scattering_W_per_m_K": {"the change of mass alone": 115, "the change of the bonds alone": 45.3}, "other_conductivities_W_per_m_K": {"at 200 K": {"pure": 285, "with_defects": 51.5}, "at 400 K": {"pure": 110, "with_defects": 35.3}, "at 600 K": {"pure": 67.1, "with_defects": 27.6}, "with boundaries that limit free paths to 20 nm, at 300 K": {"pure": 17.9, "with_defects": 11.6}, "with boundaries that limit free paths to 100 nm, at 300 K": {"pure": 46.2, "with_defects": 19.8}, "with boundaries that limit free paths to 1000 nm, at 300 K": {"pure": 95.0, "with_defects": 26.4}}, "below_which_half_of_the_heat_is_carried_by_relaxation_times_at_300_K": {"frequency_THz": {"pure": 3.1}, "free_path_nm": {"pure": 370}}, "mean_scattering_rates_of_phonons_at_300_K_per_ns": {"1 THz": {"by_their_mass_alone": 0.033, "in_the_pure_crystal": 0.95}, "1.5 THz": {"by_their_mass_alone": 0.19, "in_the_pure_crystal": 2.5}, "2 THz": {"by_the_defects": 450, "by_their_mass_alone": 0.76, "by_their_bonds_alone": 330, "in_the_pure_crystal": 5.5}, "3 THz": {"by_the_defects": 210, "by_their_mass_alone": 11, "by_their_bonds_alone": 230, "in_the_pure_crystal": 14}, "4 THz": {"by_the_defects": 160, "by_their_mass_alone": 50, "by_their_bonds_alone": 130, "in_the_pure_crystal": 41}, "6 THz": {"by_the_defects": 120, "by_their_mass_alone": 27, "by_their_bonds_alone": 110, "in_the_pure_crystal": 53}}}, "lowest_resonance": {"frequency_THz": 2.1}, "the_guest's_neighbours": [{"to": "2 Si", "distance_Å": 2.22, "stretching_constant_eV_per_Å2": 7.8}, {"to": "2 Si", "distance_Å": 2.24, "stretching_constant_eV_per_Å2": 6.6}], "Si's_neighbours_in_the_pure_crystal": [{"to": "4 Si", "distance_Å": 2.36, "stretching_constant_eV_per_Å2": 7.8}], "principal_stiffnesses_against_moving_that_atom_alone_eV_per_Å2": {"Ni": [9.4, 11.0, 15.3], "Si in the pure crystal": [13.8, 13.8, 13.8]}}, "HSE06": {"mean_conductivity_at_300_K_without_free_carriers_W_per_m_K": {"pure": 167, "1e17 per cm³": 162, "1e18 per cm³": 141, "1e19 per cm³": 90.4, "1e20 per cm³": 32.6, "1e21 per cm³": 6.98}, "defects_per_cm3_that_lower_it_by": {"a tenth": 4.8e+17, "half": 1.3e+19}, "with_1e20_defects_per_cm3": {"fall_at_300_K_percent": 81, "added_thermal_resistivity_at_300_K_m_K_per_kW": 25, "conductivity_at_300_K_with_part_of_the_scattering_W_per_m_K": {"the change of mass alone": 121, "the change of the bonds alone": 36.2}, "other_conductivities_W_per_m_K": {"at 200 K": {"pure": 302, "with_defects": 38.2}, "at 400 K": {"pure": 116, "with_defects": 28.8}, "at 600 K": {"pure": 70.9, "with_defects": 23.3}, "with boundaries that limit free paths to 20 nm, at 300 K": {"pure": 18.1, "with_defects": 11.5}, "with boundaries that limit free paths to 100 nm, at 300 K": {"pure": 46.6, "with_defects": 19.1}, "with boundaries that limit free paths to 1000 nm, at 300 K": {"pure": 97.0, "with_defects": 24.0}}, "below_which_half_of_the_heat_is_carried_by_relaxation_times_at_300_K": {"frequency_THz": {"pure": 3.0}, "free_path_nm": {"pure": 440}}, "mean_scattering_rates_of_phonons_at_300_K_per_ns": {"1 THz": {"by_their_mass_alone": 0.033, "in_the_pure_crystal": 0.88}, "1.5 THz": {"by_their_mass_alone": 0.19, "in_the_pure_crystal": 2.3}, "2 THz": {"by_the_defects": 110, "by_their_mass_alone": 0.75, "by_their_bonds_alone": 120, "in_the_pure_crystal": 5.0}, "3 THz": {"by_the_defects": 270, "by_their_mass_alone": 11, "by_their_bonds_alone": 240, "in_the_pure_crystal": 13}, "4 THz": {"by_the_defects": 170, "by_their_mass_alone": 50, "by_their_bonds_alone": 150, "in_the_pure_crystal": 39}, "6 THz": {"by_the_defects": 130, "by_their_mass_alone": 26, "by_their_bonds_alone": 110, "in_the_pure_crystal": 56}}}, "lowest_resonance": {"frequency_THz": 1.3}, "the_guest's_neighbours": [{"to": "3 Si", "distance_Å": 2.24, "stretching_constant_eV_per_Å2": 6.7}, {"to": "1 Si", "distance_Å": 2.24, "stretching_constant_eV_per_Å2": 7.5}], "Si's_neighbours_in_the_pure_crystal": [{"to": "4 Si", "distance_Å": 2.35, "stretching_constant_eV_per_Å2": 8.1}], "principal_stiffnesses_against_moving_that_atom_alone_eV_per_Å2": {"Ni": [8.0, 10.0, 15.9], "Si in the pure crystal": [14.3, 14.3, 14.3]}}, "PBEsol": {"no_result": "Its distortion in PBEsol is much like r²SCAN's, but turned or mirrored. So the force constants that PBEsol takes from r²SCAN don't fit its own, and no values are given."}}, "structure": {"host": {"cell_in_Å": {"r²SCAN": {"a": 5.44}, "HSE06": {"a": 5.432}, "PBEsol": {"a": 5.436}}, "sites_in_r²SCAN": [["Si", "8a", 0.125, 0.125, 0.125]], "origin_choice": 2, "starting_structure": "a measured one from the Crystallography Open Database"}, "the_guest's_place_in_r²SCAN_as_fractions_of_the_cell": [0.123, 0.13, 0.147], "nearby_atoms_in_r²SCAN_in_Å_from_the_guest_with_x_along_a_and_y_in_the_plane_of_a_and_b": [["Ni", 0.0, 0.0, 0.0], ["Si", 1.38, -1.4, 1.01], ["Si", -1.38, 1.36, 1.11], ["Si", 1.33, 1.23, -1.32], ["Si", -1.23, -1.34, -1.31], ["Si", 2.68, -0.05, 2.51], ["Si", -0.03, 2.68, 2.55], ["Si", 0.03, -2.7, 2.51], ["Si", -2.7, 0.02, 2.55], ["Si", 0.03, 2.64, -2.76], ["Si", -2.65, -0.04, -2.75], ["Si", 2.73, 2.69, -0.13], ["Si", -2.7, -2.74, -0.12], ["Si", 0.0, -2.72, -2.78], ["Si", 2.71, -0.02, -2.79], ["Si", -2.77, 2.75, -0.11], ["Si", 2.8, -2.81, -0.14]]}, "notes": {"on all the methods": ["These values are for this defect alone, spread at random, with no clusters or precipitates. The higher concentrations may be far more than the crystal can dissolve.", "A charged defect comes with free carriers or with other defects that balance its charge, and their own scattering is left out, as is any heat that carriers conduct. For a shallow dopant, the free carriers can scatter more than the dopant does.", "Scattering by the defect's spin, or by its hopping between equivalent distortions, is left out.", "Spin–orbit coupling is left out.", "In r²SCAN, the added resistivity at 1e20 per cm³ changes by 2.7% without the finest mesh of wavevectors, by relaxation times, and by 6.3% if the second neighbours' own force constants come from the strain alone.", "In the small supercell, r²SCAN's relaxation had first stopped on a saddle point, as its force constants showed. Pushed off that and relaxed again, it ended 0.006 eV lower, and that is the structure used.", "The pure crystal's own force constants and scattering rates were calculated once beforehand, in 83 core-hours, which the runs below leave out.", "VASP prints its BRMIX warning once in a charged cell's first, rough run, since that starts from neutral atoms' density. That one is harmless."], "on r²SCAN": ["Its highest filled level lies only 0.35 eV below the lowest empty one of that spin. The force constants are sensitive to that gap, and phonons may also scatter by exciting the electrons, which is left out."]}, "run_times": ["r²SCAN relaxation in VASP, 6 runs (64 to 216 atoms): 1,022 to 5,558 s each on 32 vCPUs (AMD EPYC, Intel Xeon).", "r²SCAN relaxation in VASP, 2 runs (64 atoms): 323 to 395 s each on 16 vCPUs (AMD EPYC).", "r²SCAN force constants in VASP, 6 runs (64 atoms): 661 to 2,418 s each on 16 vCPUs (AMD EPYC, Intel Xeon).", "the change in the force constants, and the supercell's stability, 9 runs: 1 to 2 s each on 4 vCPUs (AMD EPYC, Intel Xeon).", "r²SCAN force constants in VASP, 5 runs (216 atoms): 2,396 to 4,705 s each on 32 vCPUs (AMD EPYC, Intel Xeon).", "the T-matrix, and the Boltzmann equation in phono3py, 2 runs: 395 to 434 s each on 16 vCPUs (AMD EPYC).", "the scattering's phase shifts, for any resonances, 2 runs: 60 to 78 s each on 16 vCPUs (AMD EPYC).", "HSE06 relaxation in VASP, 3 runs (64 atoms): 1,688 to 4,545 s each on 16 vCPUs (AMD EPYC, Intel Xeon).", "HSE06 single point, with the orbitals' phases, in VASP (64 atoms): 1,850 s on 16 vCPUs (Intel Xeon).", "HSE06 force constants in VASP, 4 runs (64 atoms): 4,612 to 6,364 s each on 16 vCPUs (AMD EPYC, Intel Xeon).", "PBEsol relaxation in VASP, 5 runs (64 atoms): 66 to 598 s each on 16 vCPUs (AMD EPYC, Intel Xeon).", "PBEsol force constants in VASP, 4 runs (64 atoms): 203 to 709 s each on 16 vCPUs (AMD EPYC, Intel Xeon).", "the T-matrix, and the Boltzmann equation in phono3py, with no result: 35 s on 16 vCPUs (AMD EPYC)."]}